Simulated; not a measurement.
{"material": "amorphous Zr₅₁La₂₀Ta₁₉Cu₁₀", "nominal_atomic_percent": {"Cu": 10.0, "La": 20.0, "Ta": 19.0, "Zr": 51.0}, "how_its_cells_were_made": "The learned potential PET-MAD-S 1.6 cooled 6 melts of about 100 atoms (starting temperature 1900 to 2400 K) at 15 to 19 K/ps, with its pressure corrected to DFT's, to 45% of their starting temperature, and then to 300 K in a few ps. VASP, in r²SCAN at one k-point, without spin, then relaxed each glass's atoms and volume at 0 K. So fast a quench leaves more disorder than a real glass has, and the composition may really crystallise or unmix.", "caution": "Some of these results are doubtful; see the notes after them.", "cells": 6, "density": {"method": "The volume that VASP's r²SCAN gave after the learned potential's quench.", "known_error": "Against 31 measured amorphous metals it was 3% high on average, and its root-mean-square error in a change was 9%.", "g_per_cm3": 8.0}, "resistivity": {"method": "Calculated by the Kubo–Greenwood formula, in r²SCAN without spin, by our plane-wave PAW DFT code, at 500 eV on a shifted 3×3×3 mesh. The formula's delta function is broadened to a half-width of 0.1 eV at 1/e of its height. The cells' conductivities are averaged over the axes and then over the cells. The structure is VASP's relaxed one, with no thermal motion, so the temperature enters only by the Fermi function. Spin–orbit coupling, localisation beyond the cell, and a real sample's impurities, voids and surfaces are left out.", "known_error": "It narrowly missed our bar on 93 measured amorphous metals with under 40% of Mn, Fe and Co. It was about 10% low on average, and the root-mean-square error of the logarithm was 26% (32% among films), against 53% for one constant. By a split made afterwards, the 71 that are based on transition metals give 21% against 28%, with 83% of clearly different pairs in the right order, where our bar is 85%. All ten that measure over 300 µΩ cm came out at 0.4 to 0.7 of that. Only one of the 93 held nitrogen, and none was a boride or phosphide of an early transition metal.", "numerical_tests": "In tests on other cells, a 4×4×4 mesh moved seven resistivities by −2 to +7%. In PBEsol, 200 atoms moved three glasses' by about 1%, and raised a better conductor's by 19%. Our own sum on VASP's matrix elements agreed within 3% in three cells, in r²SCAN and PBEsol.", "cautions": ["Some of these results are doubtful; see the notes after them."], "at_300_k_microohm_cm": 146.0, "its_standard_error_over_the_cells": 3.0, "by_cell_microohm_cm": {"1": 140.0, "2": 145.0, "3": 139.0, "4": 156.0, "5": 147.0, "6": 149.0}, "at_other_broadenings_microohm_cm": {"0.05 eV": 149.0, "0.2 eV": 142.0, "0.4 eV": 136.0}, "notes_on_the_results": {"cautions": ["In cell 5, the program found no broadening at which the conductivity is level at 300 K.", "Among the checked alloys that were calculated at 100 to 200 µΩ cm, one constant did as well as this method (22%), so a small difference from another such alloy may not be real."]}}, "thermal_conductivity": {"method": "The electrons' part is from the same Kubo–Greenwood sums, in r²SCAN without spin, by our plane-wave PAW DFT code. The vibrations' part is by the harmonic theory of Allen and Feldman, in r²SCAN without spin, by our plane-wave PAW DFT code. That relaxed the atoms of cells 1 and 2 again, and found the force constants by perturbation theory, at 500 eV and Γ with the levels smeared by 0.2 eV. They were interpolated to 4×4×4 wavevectors, and the theory's delta function was given a standard deviation of 0.35 to 0.37 meV. The structure is frozen at every temperature. Anharmonicity and the long free paths of sound waves are left out.", "known_error": "It failed our check on 17 totals from laboratories, with a root-mean-square error of the logarithm of 44%, against 42% for a guess from one resistivity for all. Without one paper's three Fe–Sn films, whose values are indirect, those are 27 and 39%. By a split made afterwards, the seven non-magnetic ones, all bulk glasses of Zr or Pd, give 9 and 15%, but are too few to judge by. The electrons' part has the resistivity's error. In five non-magnetic glasses the vibrations' part was 0.4 to 0.8 of what the measured total leaves after the Wiedemann–Franz law. Only room temperature was compared.", "cautions": ["Some of these results are doubtful; see the notes after them."], "total_at_300_k_w_per_m_k": 5.48, "electrons_part_at_300_k_w_per_m_k": 5.08, "their_lorenz_number_v2_per_k2": 2.47e-08, "vibrations_part_at_300_k_w_per_m_k": 0.4, "total_by_temperature_w_per_m_k": {"100 K": 2.03, "150 K": 2.9, "200 K": 3.76, "250 K": 4.61, "300 K": 5.48, "400 K": 7.22, "500 K": 8.99, "600 K": 10.8}, "notes_on_the_results": {"cautions": ["In cell 1, some interpolated modes away from Γ are imaginary, and are left out."]}}, "thermopower": {"method": "The same Kubo–Greenwood sums, in r²SCAN without spin, by our plane-wave PAW DFT code.", "known_error": "It isn't converged in the mesh or the broadening, and halving or doubling that flipped its sign in about a third of 270 alloys. In three papers' nine glasses, eight of them based on Ca or Ga, its sign was right, and its root-mean-square error was 4 µV/K, against 6 for guessing zero. It didn't follow their changes with composition.", "at_300_k_microvolt_per_k": 0.1, "its_standard_error_over_the_cells": 0.7, "at_other_broadenings_microvolt_per_k": {"0.05 eV": 0.3, "0.2 eV": 0.9}}, "density_of_states": {"method": "Our sums over the same levels, in r²SCAN without spin, by our plane-wave PAW DFT code, each broadened by exp(−x²/s²) with s = 0.15 eV, and counting both spins.", "known_error": "It wasn't checked against measurements. A measured Sommerfeld coefficient is larger than the bare one, by the electrons' coupling to vibrations and spins.", "at_the_fermi_level_per_ev_and_atom": 1.1, "bare_sommerfeld_coefficient_mj_per_k2_and_mole_of_atoms": 2.6, "by_depth_below_the_fermi_level_per_ev_and_atom": {"0.5 eV": 1.33, "1 eV": 1.34, "1.5 eV": 1.1, "2 eV": 0.84, "2.5 eV": 0.84, "3 eV": 0.77, "3.5 eV": 1.4, "4 eV": 0.71, "4.5 eV": 0.22, "5 eV": 0.11, "5.5 eV": 0.1, "6 eV": 0.05, "6.5 eV": 0.03, "7 eV": 0.0, "7.5 eV": 0.0, "8 eV": 0.0}}, "thermodynamics": {"method": "Our harmonic sums over the modes of cells 1 and 2, in r²SCAN without spin, by our plane-wave PAW DFT code, at constant volume and with no part for electrons or spins.", "known_error": "They weren't checked against measurements. They leave out anharmonicity, expansion, the glass transition and the configurational entropy.", "heat_capacity_j_per_g_k": {"100 K": 0.172, "150 K": 0.194, "200 K": 0.203, "250 K": 0.208, "300 K": 0.21, "400 K": 0.213, "500 K": 0.214, "600 K": 0.215}, "vibrational_entropy_at_300_k_j_per_k_and_mole_of_atoms": 43.9, "zero_point_energy_mev_per_atom": 20.8}, "notes_on_the_results": {"caution": ["Some or all of this alloy's cells have partly unmixed, into domains about as wide as a cell. So the values can depend on the cell's size, and needn't be a uniform glass's."]}, "run_times": ["r²SCAN ground state and Kubo–Greenwood sums in our DFT code, 6 runs (98 to 102 atoms): 555 to 947 s each on 16 vCPUs (AMD EPYC).", "r²SCAN relaxation, perturbation theory and Allen–Feldman sums in our DFT code, 2 runs (98 to 102 atoms): 4,392 to 5,005 s each on 16 vCPUs (AMD EPYC)."]}